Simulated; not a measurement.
{"material": "amorphous CaO on GaN", "family": "amorphous insulators on GaN and silicon carbide", "design": {"channel": "GaN", "host": "Ca", "guest": null, "share": 0.5, "nitrogen": 0}, "what": "band alignment of amorphous CaO on GaN(0001)", "method": "The line-up is the mean of 4 stacks in r²SCAN, and the insulator's edges are the median of 4 vibrating cells in dielectric-dependent PBE0. All were quenched with the learned potential PET-MAD. The channel's edges are HSE06's, with spin–orbit coupling. The code is our DFT code, but for the channel's lattice and spin–orbit shift and the permittivity, which are VASP's. The interfaces are abrupt, with no interlayer. A stack has a gap if r²SCAN gives it over 0.3 eV at its one k-point. The others are averaged in, and the barriers are unsound if they are the majority. VASP is version 6.6.1, in our patched build r9 for the channel, and our patched build r10 for the permittivity. Stacks and cells of the glass are tested by their structures, with limits of our own, and those that fail are left out of the means. A stack fails if no chain of bonds leads through its insulator, if it holds a molecule of N₂, or if it partly crystallised. A cell of the glass fails for either of the last two reasons, and also counts as partly crystallised if neighbouring cations' bond-order vectors q₆ overlap by over 0.5 on average. One with a bond between two anions is also run in r²SCAN on 2×2×2 k-points, and fails unless it has a gap of at least 0.5 eV there. Any that fail several tests are counted under only one. The method's own check against measurements was made without these tests. PET-MAD gives forces in two ways, as the gradient of its energy and by a quicker direct prediction, which needn't agree with it. The glass alone was quenched with the gradient. The stacks, and the glasses in the method's own check against measurements, were quenched with the direct forces. On average, the middles of the stacks' films are 70% as dense as the glass. The optical permittivity is from r²SCAN in VASP.", "check_against_measurements": {"summary": "Barriers for holes were compared with 18 photoemission values from three groups, mostly of simple oxides on GaN. A change of insulator within one group's values was 0.63 eV off, against 1.03 eV for predicting no change, but among the metal oxides alone it was hardly better than predicting no change. Barriers for electrons failed the same check (1.6 eV off, no better than no change), and oxynitrides, the interface's own dipole and the other properties are unchecked.", "properties": {"barrier for holes": {"bar": "missed, with an error in a change of 0.63 eV, where 0.5 was allowed and predicting no change gives 1.03", "least_change_taken_as_resolved": "0.65 eV"}}, "failed": {"barrier for electrons": "an error in a change of 1.63 eV, against a bar of 0.50 and 1.60 for predicting no change"}}, "known_limit": "Against 12 measured cases on GaN and SiC, ten of this method's conduction edges were within about 0.8 eV, as often high as low. MgO's was about 3 eV too low, and that of an oxide of Al and Ti 1.5 eV too high. So a change in the barrier for electrons between insulators was no better than predicting none.", "caveats": ["By our own rule, a cell is partly crystallised if its cations' strongest Bragg peak is over half a perfect crystal's. Glassy ones have 0.15 to 0.4 of it, and some lie between.", "The hybrid's gaps of these glasses can miss those of real films by about 2 eV either way. Silica's is 9.9 eV against a measured 8.9 (Afanas'ev and Stesmans, 2000), and MgO's barriers on GaN are 2.3 eV for holes and 0.1 for electrons, against a measured 1.2 and 2.8 (Supardan and colleagues, 2019)."], "percent_of_stacks_with_a_gap": null, "channel_gap_ev": 3.154, "values": {"electron_barrier_ev": null, "hole_barrier_ev": null, "insulator_gap_ev": 4.99, "density_g_cm3": 2.974, "optical_permittivity": 3.377}, "standard_errors_of_sampling": {"electron_barrier_ev": null, "hole_barrier_ev": null, "insulator_gap_ev": 0.072, "density_g_cm3": 0.023, "optical_permittivity": 0.011}, "tests_of_the_structures": {"stacks": {"calculated": 10, "passed": 4, "partly_crystallised": 6}, "cells_of_the_glass": {"calculated": 6, "passed": 4, "partly_crystallised": 2}}, "definitions": "The barrier for holes is the channel's valence edge less the insulator's, and that for electrons is the insulator's conduction edge less the channel's. By our own rule, the glass's valence edge passes over one filled level for every 20 anions, which in oxides usually puts it 0.2 to 0.7 eV under the highest, and with nitrogen can put it further. Its conduction edge passes over up to as many empty levels that are spread over fewer than ten atoms.", "notes_on_the_results": {"why_null": "Values of percent_of_stacks_with_a_gap, electron_barrier_ev and hole_barrier_ev that aren't known to be sound are left out."}, "run_times": ["r²SCAN and HSE06 on the channel's crystal in our DFT code (4 atoms): 11 s on 16 vCPUs (Intel Xeon).", "melt and quench of the insulator on the channel with PET-MAD, 10 runs (295 atoms): 620 to 1,533 s each on 16 vCPUs (AMD EPYC, Intel Xeon).", "r²SCAN relaxation of the stack in our DFT code, 10 runs (385 atoms): 475 to 1,328 s each on 16 vCPUs (AMD EPYC, Intel Xeon).", "melt, quench and vibrations of the glass with PET-MAD, on its energy's gradient, 6 runs (112 atoms): 2,857 to 2,943 s each on 4 vCPUs (AMD EPYC).", "r²SCAN relaxation of the glass in our DFT code, 6 runs (112 atoms): 102 to 581 s each on 16 vCPUs (AMD EPYC, Intel Xeon).", "levels of the glass in our DFT code, once with HSE06 and twice with dielectric-dependent PBE0, 6 runs (112 atoms): 280 to 497 s each on 16 vCPUs (AMD EPYC)."]}